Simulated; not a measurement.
{"formula": "CuGaCr4Se8", "space_group": "F-43m", "property": "plasma frequency and Fermi velocity", "method": {"name": "r²SCAN", "program": "The DFT code and BoltzTraP2 26.3.1", "known_error": "In our tests on 28 metals, its plasma frequencies missed the measured ones by 13% in the median and were mostly too high, most of all in the magnets Fe and FeSn, at 1.7 and 2.6 times the measured."}, "notes": ["These are the figures of the magnetic order that is given, and can change much with that order.", "The remaining notes are on the crystal's structure and ground state.", "r²SCAN can give a metal moments that are too large, or that the real one lacks, and can choose the wrong order."], "caution": "Some of these results are doubtful; see the notes after them.", "structure": {"cell": {"a": 10.495}, "sites": [["Cu", "4a", 0, 0, 0], ["Ga", "4c", 0.25, 0.25, 0.25], ["Cr", "16e", 0.629, 0.629, 0.629], ["Se", "16e", 0.3839, 0.3839, 0.3839], ["Se", "16e", 0.8672, 0.8672, 0.8672]], "relaxed_in": "r²SCAN", "starting_structure": "a calculated one from the Materials Project"}, "values": {"plasma_frequency_eV": null, "rms_fermi_velocity_1e5_m_per_s": null, "resistivity_times_mean_free_path_1e-16_ohm_m2": null, "spin_polarisation_of_current_percent": null}, "ground_state": {"method": "r²SCAN", "program": "dft", "energy_above_hull_meV_per_atom": 0, "magnetic_order": "ferromagnetic", "kind_of_order_is_decided_in_this_method": false}, "notes_on_the_results": {"notes": ["BoltzTraP2 interpolated the bands from 195 irreducible k-points. The sums over the Fermi surface are at 300 K, without spin–orbit coupling. The plasma frequency is Drude's, unscreened. All electrons are taken to have one mean free path λ, which isn't calculated. Correlations that make electrons heavier are left out. The figures below failed a check, so they are only a guide, and aren't given as values.", "The plasma frequency is 0.21 eV in all directions. The root-mean-square velocity is 2.06 × 10⁵ m/s.", "The resistivity times λ is 3100 × 10⁻¹⁶ Ω m² in all directions. A product of over 999 isn't given as a value, since it is only rough, and the k-mesh's noise can make it far too low.", "The mean plasma frequency is 0.06 eV for the majority spin and 0.20 eV for the minority spin, which add in squares. In these sums the two spins have 0.01 and 0.00 states per eV and atom. With one relaxation time, the current's spin polarisation is 85%, in favour of the minority spin.", "With under 0.02 states per eV and atom at the Fermi level the sums are unsure, since the k-meshes may miss or misjudge such small pockets of carriers. The valence and conduction bands overlap by next to nothing, if at all, so the number of carriers depends strongly on the temperature.", "The remaining notes are on the crystal's structure and ground state.", "The magnetic order is undecided, since the lowest states are too close to rank with confidence.", "The gap depends on the order: in r²SCAN and on the same k-points, another state, with opposed spins and no net moment, has a gap of 0.59 eV.", "The ground state's bands, in r²SCAN, touch or overlap only slightly, and that functional can close a real gap."]}, "run_times": {"this_property": ["r²SCAN single point with band energies, 7 runs (14 atoms, 432 k-points, spin-polarised): from 26 s (bands at 20 k-points) to 1.9 min (bands at 320 k-points) on 16 vCPUs (AMD EPYC), summing to 8.2 min.", "BoltzTraP2, band interpolation and Boltzmann transport, 4 runs (14 atoms, 7 bands): from 2 s (20 irreducible k-points) to 3 s (73 irreducible k-points) on 4 vCPUs (AMD EPYC), summing to 9 s.", "Together these used 2.2 vCPU-hours."]}}